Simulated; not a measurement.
{"material": "amorphous Si₅₅B₂₃Al₂₂ oxide", "family": "silicate glasses and oxynitrides", "design": {"base": "Si", "second": "Al", "second_percent": 22, "third": "B", "third_percent": 23, "fourth": null, "fourth_percent": 0, "nitrogen": 0}, "nominal_atomic_percent": {"Al": 7.93, "B": 8.29, "O": 63.96, "Si": 19.82}, "method": "One cell of this glass, which learned potentials quenched from the melt and DFT then relaxed. One cell's values scatter about the glass's. Springs kept the hot anions from pairing. So fast a quench leaves more disorder than a real glass has, and the composition may really crystallise or unmix. VASP then calculated the cells in r²SCAN+rVV10 at one k-point, without spin. A cell counts as relaxed if no force is over 0.15 eV/Å. A learned potential proposes how the ions follow a strain or a field, and directions in which it slides are pinned. That can leave one cell's modulus a fifth too high. The moduli are Voigt's averages, an upper bound. Neighbours are counted within 1.32 times the cation's usual distance to its three nearest anions, and their means are over the cations. The mean bond length averages each kind of bond's median. The formation energy is from the elements' crystals and molecules, whose runs had their own cutoff and k-meshes, with no correction. The electrons' responses are plain r²SCAN's. The spectrum is of independent electrons on a finer mesh, with the empty bands raised by HSE06's shift. Tauc's line is fitted where α is 30,000 to 200,000 per cm, and no gap is given where it ends well below the cells' lowest transitions. The index is at 633 nm, from ε∞ in a finite field, with that spectrum's dispersion.", "check_against_measurements": {"summary": "Against measurements on dense films and bulk glasses of oxides and oxynitrides, this method's mean error, and its root-mean-square error in a change, were: density 1% low and 5% (45 cases); Young's modulus 18% low and 21% (29 cases); index 1% high and 3% (34 cases); dielectric constant κ 3% low and 37% (76 cases); Tauc gap 13% low and 23% (31 cases, and 1 with no value). Over amorphous materials of all sorts, they were 1% high and 2% for 50 bond lengths, and 1% high and 13% for 53 coordination numbers. No formation energy or thermal conductivity was compared.", "properties": {"density": {"bar": "met", "least_change_taken_as_resolved": "12%"}, "Young's modulus": {"bar": "missed, with an error in a change of 21% (23% among films), against a bar of 11% and 64% for predicting no change", "least_change_taken_as_resolved": "26%"}, "refractive index": {"bar": "missed, with an error in a change of 4.1% among films, against a bar of 3.5% and 19% for predicting no change", "least_change_taken_as_resolved": "7%"}, "dielectric constant κ": {"bar": "missed, with an error in a change of 37% (45% among films), against a bar of 15% and 90% for predicting no change", "least_change_taken_as_resolved": "57%"}, "Tauc gap": {"bar": "missed, with an error in a change of 23%, against a bar of 9% and 39% for predicting no change", "least_change_taken_as_resolved": "26%"}, "mean bond length": {"bar": "missed, with an error in a change of 2.7% among films, against a bar of 2% and 22% for predicting no change", "least_change_taken_as_resolved": "4%"}, "mean coordination number": {"bar": "missed, with an error in a change of 13% (15% among films), against a bar of 10% and 69% for predicting no change", "least_change_taken_as_resolved": "17%"}}}, "atoms_in_the_cell": {"Al": 8, "B": 8, "O": 64, "Si": 20}, "density_g_per_cm3": 2.191, "youngs_modulus_gpa": 59.437, "mean_coordination": 3.806, "mean_bond_length_angstrom": 1.611, "formation_energy_ev_per_atom": -2.879, "static_dielectric_constant": 4.231, "refractive_index": 1.477, "tauc_gap_ev": 7.081, "bulk_modulus_gpa": 43.171, "shear_modulus_gpa": 23.391, "electronic_dielectric_constant": 2.158, "hse06_gap_between_levels_at_gamma_ev": 6.044, "failures": [], "structure_from_the_learned_potential": {"cubic_cell_side_angstrom": 11.264, "positions_angstrom": {"Al": [[10.174, 10.146, 9.549], [4.986, 8.964, 4.744], [8.104, 8.173, 7.802], [7.395, 10.912, 5.689], [0.697, 6.058, 8.813], [1.82, 8.171, 11.057], [6.954, 7.813, 10.981], [4.137, 11.223, 5.815]], "B": [[1.29, 10.808, 10.094], [2.773, 8.516, 6.309], [4.157, 4.872, 9.056], [2.49, 1.746, 5.806], [4.286, 0.476, 2.067], [1.5, 8.983, 4.384], [3.079, 7.114, 8.523], [8.11, 10.091, 0.004]], "O": [[4.494, 0.524, 0.744], [1.81, 8.103, 5.44], [4.149, 0.89, 7.219], [5.437, 7.032, 11.197], [3.538, 9.588, 5.765], [7.343, 9.195, 0.661], [1.932, 8.752, 3.134], [0.844, 9.523, 10.243], [9.105, 4.195, 0.227], [6.049, 2.646, 7.661], [3.363, 10.901, 2.613], [0.2, 0.355, 9.692], [9.757, 8.625, 8.462], [1.045, 7.082, 0.833], [6.975, 5.963, 4.789], [9.255, 11.019, 8.336], [1.353, 4.817, 7.846], [2.033, 5.563, 2.879], [3.686, 3.519, 3.348], [10.938, 6.587, 3.009], [4.455, 5.877, 3.913], [7.759, 9.149, 6.319], [3.045, 8.08, 7.551], [0.814, 10.141, 4.65], [5.766, 2.672, 4.988], [1.487, 2.277, 8.57], [10.965, 5.441, 10.034], [10.521, 0.55, 6.108], [1.834, 0.634, 6.233], [4.0, 6.138, 8.497], [7.007, 8.703, 9.16], [2.112, 7.123, 9.553], [5.048, 1.32, 2.842], [6.323, 11.206, 8.1], [8.045, 1.082, 6.433], [9.442, 10.005, 11.095], [8.181, 6.617, 11.057], [5.694, 10.613, 5.179], [10.189, 8.6, 5.799], [2.525, 0.028, 10.26], [8.208, 6.583, 7.124], [6.605, 4.792, 0.866], [7.746, 4.059, 6.329], [0.571, 9.842, 7.309], [8.729, 7.86, 3.834], [5.224, 4.848, 6.272], [7.402, 11.021, 10.468], [0.307, 7.117, 7.537], [4.561, 8.722, 3.1], [4.907, 10.082, 9.986], [0.228, 4.626, 1.235], [3.642, 3.774, 8.43], [4.766, 1.393, 9.675], [8.499, 10.421, 4.405], [3.049, 8.96, 0.759], [4.072, 5.232, 1.343], [10.115, 2.141, 8.147], [8.572, 5.715, 2.315], [5.209, 7.569, 5.713], [2.38, 3.002, 6.218], [9.458, 5.582, 4.908], [3.466, 1.377, 4.827], [11.1, 2.836, 10.563], [4.84, 4.665, 10.19]], "Si": [[3.255, 9.269, 2.317], [3.553, 5.075, 2.853], [10.676, 4.313, 11.129], [9.417, 6.407, 3.489], [9.41, 0.932, 7.271], [4.561, 2.348, 3.964], [5.416, 6.07, 5.186], [2.191, 3.504, 7.779], [5.349, 1.3, 8.179], [0.051, 1.992, 9.231], [8.152, 5.571, 5.864], [4.125, 0.154, 10.508], [8.132, 5.355, 0.791], [6.436, 10.265, 9.43], [0.556, 10.909, 6.054], [8.846, 8.975, 4.974], [5.26, 5.476, 0.274], [0.758, 5.992, 1.955], [6.216, 3.538, 6.325], [10.891, 8.478, 7.246]]}}, "structure_relaxed_by_dft": {"cubic_cell_side_angstrom": 11.268, "positions_angstrom": {"Al": [[10.178, 10.154, 9.551], [5.005, 8.973, 4.751], [8.105, 8.175, 7.808], [7.393, 10.92, 5.694], [0.702, 6.066, 8.829], [1.825, 8.18, 11.063], [6.952, 7.82, 10.978], [4.134, 11.231, 5.811]], "B": [[1.293, 10.816, 10.099], [2.785, 8.521, 6.32], [4.158, 4.867, 9.053], [2.488, 1.751, 5.8], [4.299, 0.465, 2.068], [1.507, 8.976, 4.391], [3.089, 7.123, 8.53], [8.106, 10.105, 0.004]], "O": [[4.507, 0.484, 0.742], [1.822, 8.103, 5.455], [4.143, 0.899, 7.217], [5.437, 7.035, 11.188], [3.55, 9.591, 5.771], [7.338, 9.198, 0.657], [1.955, 8.746, 3.144], [0.846, 9.526, 10.247], [9.107, 4.199, 0.228], [6.05, 2.646, 7.667], [3.382, 10.894, 2.631], [0.2, 0.358, 9.694], [9.757, 8.634, 8.465], [1.048, 7.089, 0.83], [6.972, 5.966, 4.792], [9.257, 11.018, 8.338], [1.355, 4.818, 7.872], [2.03, 5.566, 2.879], [3.688, 3.526, 3.351], [10.94, 6.6, 3.004], [4.45, 5.884, 3.925], [7.76, 9.157, 6.328], [3.052, 8.095, 7.566], [0.802, 10.125, 4.656], [5.767, 2.676, 4.993], [1.487, 2.268, 8.56], [10.956, 5.449, 10.034], [10.524, 0.549, 6.116], [1.841, 0.627, 6.21], [3.996, 6.133, 8.496], [7.016, 8.702, 9.166], [2.12, 7.128, 9.566], [5.051, 1.333, 2.83], [6.318, 11.201, 8.086], [8.044, 1.087, 6.436], [9.443, 10.033, 11.097], [8.181, 6.624, 11.063], [5.695, 10.626, 5.182], [10.187, 8.595, 5.808], [2.526, 0.036, 10.269], [8.206, 6.589, 7.123], [6.605, 4.8, 0.864], [7.753, 4.059, 6.33], [0.577, 9.848, 7.31], [8.725, 7.858, 3.844], [5.23, 4.852, 6.283], [7.383, 11.027, 10.465], [0.316, 7.129, 7.557], [4.588, 8.722, 3.104], [4.897, 10.071, 9.963], [0.228, 4.636, 1.232], [3.648, 3.766, 8.42], [4.771, 1.381, 9.679], [8.498, 10.427, 4.409], [3.055, 8.964, 0.761], [4.077, 5.24, 1.353], [10.114, 2.14, 8.159], [8.572, 5.717, 2.316], [5.203, 7.576, 5.729], [2.368, 3.006, 6.215], [9.458, 5.582, 4.903], [3.477, 1.388, 4.826], [11.118, 2.844, 10.566], [4.834, 4.663, 10.196]], "Si": [[3.274, 9.263, 2.323], [3.553, 5.082, 2.86], [10.676, 4.318, 11.131], [9.419, 6.412, 3.488], [9.409, 0.932, 7.276], [4.569, 2.354, 3.961], [5.413, 6.076, 5.196], [2.192, 3.503, 7.777], [5.348, 1.298, 8.18], [0.054, 1.992, 9.234], [8.154, 5.572, 5.865], [4.127, 0.139, 10.509], [8.132, 5.359, 0.791], [6.431, 10.264, 9.419], [0.557, 10.914, 6.05], [8.846, 8.981, 4.978], [5.256, 5.478, 0.272], [0.759, 6.002, 1.955], [6.22, 3.538, 6.332], [10.898, 8.486, 7.253]]}}, "run_times": ["melt and quench on the learned potential PET-MAD-S 1.6 (with VASP's single points, to correct its pressure), 6 runs (97 to 100 atoms): 4,349 to 8,444 s each on 4 vCPUs (AMD EPYC).", "r²SCAN+rVV10 relaxation in VASP, 6 runs (97 to 100 atoms): 252 to 565 s each on 16 vCPUs (AMD EPYC, Intel Xeon).", "r²SCAN response to a field in VASP, 4 runs (97 to 100 atoms): 727 to 1,566 s each on 16 vCPUs (AMD EPYC, Intel Xeon).", "r²SCAN response to a field in VASP (again, by damped steps, as the Born charges had missed their sum rule), 3 runs (100 atoms): 1,271 to 2,083 s each on 16 vCPUs (AMD EPYC, Intel Xeon).", "r²SCAN+rVV10 force constants in VASP, 4 runs (97 to 100 atoms): 395 to 726 s each on 16 vCPUs (AMD EPYC, Intel Xeon).", "r²SCAN+rVV10 elastic constants in VASP, 6 runs (97 to 100 atoms): 654 to 1,233 s each on 16 vCPUs (AMD EPYC).", "HSE06 levels in VASP, 4 runs (97 to 100 atoms): 77 to 182 s each on 16 vCPUs (AMD EPYC, Intel Xeon).", "r²SCAN optical spectrum in VASP, 4 runs (97 to 100 atoms): 360 to 509 s each on 16 vCPUs (AMD EPYC, Intel Xeon)."]}